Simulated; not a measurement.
{"formula": "CaScRuO6", "space_group": "P-31c", "property": "magnetic ground state among collinear orders", "method": {"name": "r²SCAN", "program": "dft", "known_error": "On oxides and halides that come out as metals without a U in our tests, it told rightly whether a magnet has a net moment or is an antiferromagnet in 25 of 44, and gave moments to 32 of 38 that have no magnetic order. Its competing phases and elements may have used any of our builds. Put on one zero, their energies agreed within 0.13 meV per atom in nine of ten, but about one magnetic run in fifty ended in another state."}, "notes": ["The moments are spins alone, and a site's is that within a sphere whose radius is about 0.4 of its atom's shortest bond. That holds only a third to three quarters of a 4d or 5d ion's spin.", "The polarisation is averaged over about 0.1 eV.", "Without a U, r²SCAN can turn an insulating oxide or halide with moments into a metal.", "r²SCAN can give a metal moments that are too large, or that the real one lacks, and can choose the wrong order."], "caution": "Some of these results are doubtful; see the notes after them.", "structure": {"cell": {"a": 5.239, "c": 9.797}, "sites": [["Ca", "2b", 0, 0, 0], ["Sc", "2c", "1/3", "2/3", 0.25], ["Ru", "2d", "2/3", "1/3", 0.25], ["O", "12i", 0.0291, 0.3781, 0.642]], "relaxed_in": "r²SCAN", "starting_structure": "a calculated one from the Alexandria database"}, "values": {"magnetic_order": "ferromagnetic", "kind_of_order_is_decided_in_this_method": true, "net_moment_μB_per_formula_unit": 1.0, "magnetisation_T": 0.1, "site_moments_μB": {"Ru": 0.61}, "spin_polarisation_at_fermi_level_percent": 100, "whole_band_gap_of_the_insulating_spin_eV": 1.16, "list_of_orders": [{"order": "parallel spins", "energy_meV_per_magnetic_atom": 0}, {"order": "spins opposed in none of the Ru–Ru pairs at 5.24 Å and half at 5.76 Å", "energy_meV_per_magnetic_atom": 5.2}, {"order": "spins opposed in none of the Ru–Ru pairs at 5.24 Å and all at 5.76 Å", "energy_meV_per_magnetic_atom": 8.3}, {"order": "spins opposed in 2/3 of the Ru–Ru pairs at 5.24 Å and 2/3 at 5.76 Å", "energy_meV_per_magnetic_atom": 56}]}, "ground_state": {"method": "r²SCAN", "program": "dft", "energy_above_hull_meV_per_atom": 150}, "notes_on_the_results": {"notes": ["By their coarse meshes of k-points, the list's energies can be several meV off.", "This is the lowest state found from nine collinear starts. The list's distances and energies, per Ru, are from rougher runs with fewer k-points, on the structure relaxed from parallel spins. With the full k-points, and relaxed only where that promised a gain, the best other state lies 4.9 meV per Ru higher. The list leaves out further states, from +56 up.", "The Ru ions lie on a symmetry axis and, by a rough count from the net moment, may have their d level partly filled. Uniform strains that split it led to no clearly lower state, but no run started from a Jahn–Teller distortion that alternates from ion to ion. So r²SCAN could have missed a gap that needs such a distortion, or an order of the orbitals or charges.", "It is a half-metal, with its gap in the minority spin.", "The ground state leaves out spin–orbit coupling, which is strong on Ru, and can change or remove the moments, and with them the order and any gap."]}}